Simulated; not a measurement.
{"fragment": "cyclo[C(CH2CH3)(O)CCHCHCH]", "formula": "C7H8O", "face": "Ru(10-15)", "about": "Part of a network of reactions for the thermal atomic layer deposition of Ru on itself. The slab was cut from the crystal at rev-vdW-DF2's lattice (a = 2.711, c = 4.276 Å), and is 7.2 Å thick, with its lowest 50% of atoms held. It has narrow (0001) terraces, between steps of both close-packed sorts. In rev-vdW-DF2's tests of this slab with Cl, CO and an adatom, a finer k-mesh than the energies' moved an energy of adsorption by up to 0.01 eV (0.6%), a wider cell (where the site was the same) by 0.01 eV (0.6%), and more held layers by 0.13 eV (7.0%), where the percentages are of those energies' mean size.", "method": "Plane-wave PAW DFT. rev-vdW-DF2 made the structures and vibrations, from starts that learned potentials proposed, and r²SCAN+rVV10, optB88-vdW and RPBE are single points on those structures. optB88-vdW is close kin to rev-vdW-DF2, so their agreement shows little, and RPBE has no dispersion, so it binds large fragments too weakly. A star marks what is adsorbed. Each fragment is alone in its cell on a clean face, where a film that grows is crowded and rough. Energies are electronic, with no zero-point energy unless they say so. The slab is Ru80, with its lowest 40 atoms held, in a cell of 1.35 nm² by 25 Å, with a dipole correction. Its k-mesh is 2×2 shifted for structures and 3×3 for energies, which are extrapolated from a Gaussian smearing of 0.2 eV. Each energy had a search for lower electronic states. rev-vdW-DF2's also tested for a magnet, and the other methods have spin only where it found one. Free molecules and solids were relaxed in rev-vdW-DF2 too, in cells and meshes of their own, and each method has one cutoff for them and the slab. Atoms count as bonded within 1.22 times the sum of their covalent radii plus 0.1 Å, and hollows of different stacking aren't told apart. Wavenumbers are with the slab held still, so by the reduced mass the stretch of a bond to one of its atoms is too low, by up to about half where that atom is much the lighter.", "search": "The learned potential PET-MAD relaxed 112 starts, which were made by docking it at random sites. It then tried 96 changes to the lowest. Another learned potential relaxed 144 more starts. DFT relaxed 5 of the proposed structures.", "known_errors": ["Against 9 binding energies of H, O and small molecules on Ru, Rh and Ir, derived from measurements, the mean absolute error was 0.33 eV (29% of the mean size) in rev-vdW-DF2, 0.49 (43%) in r²SCAN+rVV10, 0.33 (29%) in optB88-vdW and 0.29 (25%) in RPBE. In rev-vdW-DF2, all of them were too strong. RPBE's error is mostly that of NH₃ and two alkanes, which it binds too weakly or not at all. In rev-vdW-DF2, 7 differences between them of over 0.2 eV (0.61 on average) were 25% off, and 100% had the right sign. So rev-vdW-DF2 missed our pass mark (0.2 eV and 25%, with differences under 50% off and 85% right in sign). Trends between faces are barely tested. No measured case had a halogen, a precursor or a large ligand, or was on Mo or a compound.", "A random 75 early fragments were searched again, about three times as hard and from another seed. In rev-vdW-DF2 that found a state over 0.1 eV lower (3% of a mean formation energy) in 6 of them, by at most 0.8 eV. The larger ones among them had had about 50 to 65 starts on PET-MAD, where later ones have 112."], "first_starts_that_became_something_else_on_PET-MAD": {"CH3CH2C(O)CHCHCHC*": 13, "cyclo[C(CH2CH3)(O)CCHCHC]* + H*": 4, "[CH3][CH2][C]12[CH][CH][CH][C]1[O]2*": 2, "CH3CH2C(O)CCHCHCH*": 2, "others": 2}, "formation_energy_eV": {"reaction": "7 CH4(g) + H2O(g) → cyclo[C(CH2CH3)(O)CCHCHCH]* + 11 H2(g)", "rev-vdW-DF2": 5.44, "r²SCAN+rVV10": 6.09, "optB88-vdW": 5.51, "RPBE": 8.59, "range": "3.15 eV, 49% of their mean size (0.65 eV without RPBE)", "signs": "agree"}, "in_rev-vdW-DF2": {"bonded": "O to 2 Ru; C to 2 Ru; C to 1 Ru (×3)", "bonds_to_the_slab_Å": {"O9–Ru(s)": [2.07, 2.11], "C10–Ru(s)": [2.04, 2.15], "C11–Ru(s)": [2.33], "C13–Ru(s)": [2.34], "C15–Ru(s)": [2.15]}, "own_bonds_Å": {"C1–C5": 1.53, "C5–C8": 1.54, "C8–O9": 1.43, "C8–C10": 1.54, "C10–C11": 1.47, "C11–C13": 1.44, "C8–C15": 1.55, "C13–C15": 1.48}, "bader_charge_e": -1.07, "bader_charges_e": {"C1": 0.03, "C5": 0.04, "C8": 0.49, "O9": -0.98, "C10": -0.32, "C11": -0.13, "C13": -0.15, "C15": -0.15}, "work_function_eV": {"clean": 4.87, "with_it": 4.46}, "d_band_centre_of_the_bonded_atoms_when_clean_eV": -1.46, "largest_move_of_a_slab_atom_Å": 0.1, "wavenumbers_cm-1": "78 84 125 160 193 245 248 263 311 376 424 485 495 568 587 644 714 729 767 790 820 911 925 927 945 1003 1011 1033 1062 1086 1111 1196 1250 1257 1277 1296 1359 1414 1445 1451 2902 2948 2955 2992 3009 3018 3035 3054", "poses_and_their_eV_above_it_on_the_structures_mesh": [["O to 2 Ru; C to 2 Ru; C to 1 Ru (×3)", 0.0], ["O to 2 Ru; C to 2 Ru; C to 1 Ru (×3)", 0.03], ["O to 2 Ru; C to 2 Ru (×2); C to 1 Ru (×2)", 0.1], ["O to 2 Ru; C to 2 Ru; C to 1 Ru (×3)", 0.12], ["O to 2 Ru; C to 2 Ru (×2); C to 1 Ru (×2)", 0.13]], "structure_Å": "C1 0.00 0.00 3.50; H2 -1.09 -0.08 3.65; H3 0.46 0.08 4.50; H4 0.20 0.93 2.96; C5 0.56 -1.21 2.75; H6 1.66 -1.13 2.68; H7 0.35 -2.14 3.30; C8 0.02 -1.36 1.31; O9 0.33 -0.14 0.63; C10 0.63 -2.60 0.64; C11 -0.27 -3.72 0.98; H12 0.08 -4.71 1.27; C13 -1.55 -3.18 1.38; H14 -2.21 -3.70 2.08; C15 -1.49 -1.70 1.28; H16 -2.12 -1.14 1.98; Ru(s) -0.11 -0.02 -1.43; Ru(s) 2.21 0.22 -0.16; Ru(s) 0.22 -2.74 -1.47; Ru(s) 2.51 -2.51 -0.15; Ru(s) -1.82 -4.27 -0.67; Ru(s) -2.18 -1.60 -0.76"}, "run_times": ["a search for a fragment's poses with the learned potential PET-MAD (96 atoms): 886 s on 16 vCPUs (Intel Xeon).", "relaxations with a learned potential, and not DFT (96 atoms): 32 s on one shared H100.", "rev-vdW-DF2 relaxation of a slab, 6 runs (80 to 96 atoms): 45 to 888 s each on 16 vCPUs (AMD EPYC, Intel Xeon).", "rev-vdW-DF2 single point on a slab, with a search for lower electronic states, 3 runs (80 to 96 atoms): 31 to 441 s each on 16 vCPUs (AMD EPYC).", "r²SCAN+rVV10 single point on a slab, with a search for lower electronic states, 2 runs (80 to 96 atoms): 170 to 414 s each on 16 vCPUs (AMD EPYC).", "optB88-vdW single point on a slab, with a search for lower electronic states, 2 runs (80 to 96 atoms): 45 to 218 s each on 16 vCPUs (AMD EPYC, Intel Xeon).", "RPBE single point on a slab, with a search for lower electronic states, 2 runs (80 to 96 atoms): 39 to 59 s each on 16 vCPUs (AMD EPYC).", "rev-vdW-DF2 force constants of an adsorbate by finite differences in the DFT code, 3 runs (96 atoms): 724 to 4,642 s each on 16 vCPUs (AMD EPYC, Intel Xeon)."]}